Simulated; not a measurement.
{"formula": "SrCePuN3", "space_group": "P2_1/m", "property": "refractive index and optical absorption", "method": {"name": "r²SCAN by independent particles, moved to HSE06's gap, without excitons, local fields, phonons or spin–orbit coupling", "program": "dft", "known_error": "We have no test on magnets, and in our tests on 54 other crystals with direct gaps over 1.2 eV, it missed the refractive index measured below the gap by 3% on average."}, "notes": ["Spin–orbit coupling, which is left out, splits a partly filled f shell, and may change the gap and this spectrum markedly.", "The onsets share the error of HSE06's gap. We have no test on such magnets, and in our tests on four magnetic dioxides of actinides HSE06 missed the measured gap by 0.3 eV on average.", "Coordinates of k are in the reciprocal axes of the conventional cell.", "The remaining notes are on the crystal's structure and ground state.", "r²SCAN leaves the 4f electron of trivalent Ce at the Fermi level, which can make an insulator a metal. A partly filled 4f shell has several states in r²SCAN, and a calculation can end in one that is up to 0.1 eV per atom above the lowest.", "A partly filled 5f shell has several states in r²SCAN, and a calculation can end in one that is up to 0.1 eV per atom above the lowest, with another gap and another ranking of the magnetic orders.", "r²SCAN puts the filled 5f levels of plutonium too high and the empty ones too low, so the real gap may be much wider than r²SCAN's.", "The ground state's two gaps alone don't show whether spin–orbit coupling has inverted the bands.", "r²SCAN can choose the wrong magnetic order, or give one to a crystal that really has none."], "caution": "Some of these results are doubtful; see the notes after them.", "values": {"refractive_index_at_long_wavelengths": 3.69, "electronic_permittivity": 13.6, "refractive_index_at_589_nm": 2.66, "refractive_index_at_589_nm_by_polarisation": {"at 32° from c": 2.42, "along b": 2.73, "at 20° from a": 2.96}, "birefringence_at_long_wavelengths": 0.979, "birefringence_at_589_nm": 0.534, "abbe_number": null, "onset_of_direct_absorption_at_1_per_μm_eV": 0.94, "onset_above_band_gap_eV": 0.02, "onset_of_direct_absorption_at_10_per_μm_eV": 0.98, "direct_absorption_at_589_nm_per_μm": 20, "efficiency_of_an_ideal_solar_cell_0.5_μm_thick_by_direct_absorption_percent": 30.0}, "structure": {"cell": {"a": 6.171, "b": 3.648, "c": 9.182, "beta": 101.3}, "sites": [["Sr", "2e", 0.1494, 0.25, 0.1912], ["Ce", "2e", 0.7402, 0.25, 0.4593], ["Pu", "2e", 0.3646, 0.25, 0.8521], ["N", "2e", 0.0508, 0.25, 0.6453], ["N", "2e", 0.5348, 0.25, 0.6435], ["N", "2e", 0.7211, 0.25, 0.0208]], "relaxed_in": "r²SCAN", "starting_structure": "a calculated one from the Alexandria database"}, "ground_state": {"method": "r²SCAN", "program": "dft", "energy_above_hull_meV_per_atom": 83, "magnetic_order": "ferromagnetic"}, "notes_on_the_results": {"notes": ["Every transition is moved up by 0.78 eV, which makes the least direct gap 0.94 eV, as in HSE06. That is also its band gap, to within 0.02 eV.", "The transition across r²SCAN's least direct gap, at a point near k = (0.5, 0.44, −0.1), is forbidden or nearly so: its Kane energy 2|p|²/m is under 0.01 eV. No transition at that point up to 3.0 eV higher has a mean Kane energy of 1 eV. But absorption is strong just above that gap, so the transition across the least direct gap doesn't describe the edge.", "The polarisations' onsets lie close together: their spread, from where one reaches 1 per μm to where all do, is 0.04 eV.", "Up to 8 eV, the mean ε₂, smoothed by 0.1 eV, has peaks of 15 at 1.3 eV and 7.8 at 3.6 eV.", "Light of 589 nm lies above the direct gap, so the index there is the real part of a complex one, which we haven't tested and which can change fast with the wavelength. The mean index rises by 0.1851 from 656 to 486 nm, for an Abbe number of 9.0, which doesn't count, since the crystal absorbs at or near those wavelengths.", "Sunlight (AM1.5G) offers 52.1 mA/cm² above the band gap of 0.92 eV, of which a film 500 nm thick on a mirror, with no reflection at its front, absorbs 51.6. With only the radiative loss of a perfect absorber with that gap, a film's efficiency would be 30.0%. That is as uncertain as the absorption near the edge.", "The shift exceeds the gap that it corrects, so the strength of the absorption near the edge is uncertain. Where that absorption is strong, the index is uncertain too, even at long wavelengths. In a magnet one shift for all transitions is crude, and those within an ion's own shell, which colour many such crystals, are missing. With Pu, spin–orbit coupling could lower the edge by anything from almost nothing to about 1.2 eV, and no value from this spectrum is corrected for that. If p, d or f levels of Pu form a band edge, spin–orbit coupling mixes them, which can brighten a weak or forbidden transition, though not one that parity forbids. r²SCAN misplaces the f levels of Ce and Pu, so the transitions from or to them are unreliable.", "The remaining notes are on the crystal's structure and ground state.", "The ground state's moments on plutonium are the spins alone, without the orbital moments that spin–orbit coupling brings. The real moments on plutonium, and their order, may be quite different, or they may vanish."]}, "run_times": {"this_property": ["HSE06 single point with band energies, 5 runs (12 atoms, 36 k-points, spin-polarised): from 5.2 min (bands at 8 k-points) to 23 min (bands at 15 k-points) on 16 vCPUs (Intel Xeon), summing to 49 min.", "PBEsol+U single point, 2 runs (12 atoms, 12 k-points, spin-polarised): 16 to 23 s each on 4 vCPUs (Intel Xeon).", "PBEsol+U search for the lowest filling of the orbitals (12 atoms, 12 k-points, spin-polarised, light settings): 60 s on 4 vCPUs (Intel Xeon).", "r²SCAN single point with independent-particle optics, 2 runs (12 atoms, 240 k-points, spin-polarised): 2.1 min (1 k-point for the optics, 73 empty bands) and 11 min (100 empty bands, k·p interpolation between the k-points) on 16 vCPUs (Intel Xeon).", "Together these used 17 vCPU-hours."]}}